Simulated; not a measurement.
{"formula": "PbDyCuSe3", "space_group": "Pnma", "property": "elastic stiffness", "method": {"name": "r²SCAN, from the stresses under strains of about 1% with the atoms relaxed, at 0 K", "program": "our DFT code", "known_error": "In our tests of r²SCAN on semiconductors and insulators without moments, the bulk modulus was typically 6% from the measured one (167 crystals), and the shear modulus 4%, mostly too high (57)."}, "notes": ["The constants are the independent ones, in Voigt's notation, with x along a and y in the plane of a and b.", "The first three moduli are a polycrystal's, as Hill's means of Reuss's and Voigt's bounds, and they give the sound speeds and the Debye temperature. The hydrostatic bulk modulus is a single crystal's, in the limit of zero pressure. The minimum conductivity is Cahill's estimate of what vibrations alone would carry in the same solid fully disordered, at high temperature, and isn't the crystal's.", "An elastically stable crystal can still have unstable vibrations.", "With 4f held in the core, any softening from those electrons' order or their response to a strain is left out. In our tests on 19 such crystals of trivalent lanthanides, eight of them elements, the bulk modulus was typically 4% from the measured one.", "The values leave out spin–orbit coupling.", "The remaining notes are on the crystal's structure and ground state.", "Dy is calculated as trivalent, with its 4f electrons held in the core, so their moment and levels are left out. Its PAW file is pslibrary's, regenerated with an added f projector that was set by agreement with VASP.", "r²SCAN puts Cu's and Ag's filled d levels too high, so such a compound's gap is typically 0.6 to 1.1 eV too narrow, and can close.", "With spin–orbit coupling a gap in r²SCAN is usually too narrow, so it needn't be nearer the real one than the gap without.", "The ground state's values with spin–orbit coupling are our DFT code's without it, plus the changes that VASP finds in r²SCAN, since our DFT code can't add it with our PAW files that hold 4f electrons in the core."], "caution": "The crystal's structure or ground state is in some doubt; see the notes after the results.", "structure": {"cell": {"a": 10.607, "b": 4.05, "c": 13.555}, "sites": [["Pb", "4c", 0.2219, 0.25, 0.004], ["Dy", "4c", 0.4795, 0.25, 0.2427], ["Cu", "4c", 0.2643, 0.25, 0.7215], ["Se", "4c", 0.0893, 0.25, 0.6066], ["Se", "4c", 0.2334, 0.25, 0.3293], ["Se", "4c", 0.453, 0.25, 0.6156]], "relaxed_in": "r²SCAN", "starting_structure": "a calculated one from the Materials Project"}, "values": {"bulk_modulus_GPa": 52.4, "shear_modulus_GPa": 25.9, "young_modulus_GPa": 66.7, "poisson_ratio": 0.29, "elastically_stable": true, "elastic_constants_GPa": {"C11": 98.6, "C12": 23.9, "C13": 34.5, "C22": 111, "C23": 36.8, "C33": 74.6, "C44": 32.2, "C55": 15.6, "C66": 25.8}, "density_g_per_cm3": 7.64, "hydrostatic_bulk_modulus_GPa": 52.0, "bulk_modulus_bounds_GPa": [52.0, 52.7], "shear_modulus_bounds_GPa": [24.5, 27.3], "universal_anisotropy_index": 0.58, "bulk_over_shear_modulus": 2.02, "young_moduli_along_x_y_z_GPa": [82.1, 92.0, 54.8], "linear_compressibilities_along_x_y_z_per_TPa": [6.09, 5.02, 8.11], "longitudinal_sound_speed_km_per_s": 3.37, "transverse_sound_speed_km_per_s": 1.84, "mean_sound_speed_km_per_s": 2.05, "debye_temperature_K": 211, "minimum_lattice_thermal_conductivity_W_per_m_K": 0.47}, "measured": ["Measured on CuDyPbSe3 (orthorhombic): density 7.734 g/cm³ (calculated from X-ray cell)."], "ground_state": {"method": "r²SCAN", "program": "our DFT code", "energy_above_hull_meV_per_atom": 0, "magnetic_order_without_4f_moments": "none"}, "notes_on_the_results": {"notes": ["The remaining notes are on the crystal's structure and ground state.", "The ground state's band edges weren't searched for again with spin–orbit coupling, so its gap with that may be too wide."]}, "run_times": {"this_property": ["Our DFT code, r²SCAN relaxation in a fixed cell for the elastic constants, 2 runs (24 atoms, 40 k-points): 6 s (7 steps) and 7 s (6 steps) on one H100 GPU.", "Our DFT code, r²SCAN relaxation in a fixed cell for the elastic constants, 3 runs (24 atoms, 40 k-points): from 93 s (3 steps) to 4.7 min (6 steps) on 4 vCPUs, summing to 9.4 min.", "Our DFT code, r²SCAN relaxation in a fixed cell for the elastic constants, 2 runs (24 atoms, 40 k-points, 7 steps): 63 to 75 s each on 16 vCPUs (AMD EPYC).", "Together these used 74 vCPU-minutes and 12 s of an H100."]}}